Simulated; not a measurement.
{"formula": "YGe2TaO8", "space_group": "I-4m2", "property": "electric field gradients and quadrupole couplings", "method": {"name": "r²SCAN", "program": "dft", "known_error": "In our tests on 74 crystals, 83 quadrupole couplings of various elements lay typically 10% from the measured ones, and within 25% four times in five, though small ones can be far off."}, "notes": ["The gradients are for atoms at rest. Vzz is the tensor's principal value of largest size. A coupling is the size of eQVzz/h, for the isotope's tabulated quadrupole moment Q (Stone, IAEA, INDC(NDS)-0833, 2021). A site's number counts its element's sites in the structure's order.", "Spin–orbit coupling is left out, which can move the gradients at and beside Ta. In our tests it moved some heavy elements' by next to nothing, and Bi's in Bi₂Se₃ by over half.", "The remaining notes are on the crystal's structure and ground state.", "In a wide-gap oxide of Ti, V, Nb, Ta, Mo or W, the gap in r²SCAN is typically 0 to 15% below the measured edge of absorption, by our tests."], "values": {"sites": {"Y": {"Vzz_1e21_V_per_m2": 11.6, "asymmetry": 0.0}, "Ge1": {"Vzz_1e21_V_per_m2": -1.3, "asymmetry": 0.0, "isotope": "73Ge", "quadrupole_coupling_size_MHz": 6.17, "highest_NQR_line_MHz": 1.03}, "Ge2": {"Vzz_1e21_V_per_m2": -11.5, "asymmetry": 0.0, "isotope": "73Ge", "quadrupole_coupling_size_MHz": 54.6, "highest_NQR_line_MHz": 9.1}, "Ta": {"Vzz_1e21_V_per_m2": -1.5, "asymmetry": 0.0, "isotope": "181Ta", "quadrupole_coupling_size_MHz": 115, "highest_NQR_line_MHz": 24.7}, "O1": {"Vzz_1e21_V_per_m2": 11.0, "asymmetry": 0.05, "Vzz_axis": "towards a neighbouring Ge", "isotope": "17O", "quadrupole_coupling_size_MHz": 6.79, "highest_NQR_line_MHz": 2.04}, "O2": {"Vzz_1e21_V_per_m2": 8.91, "asymmetry": 0.48, "Vzz_axis": "at 30° to its shortest bond (to Ge)", "isotope": "17O", "quadrupole_coupling_size_MHz": 5.51, "highest_NQR_line_MHz": 1.59}}}, "structure": {"cell": {"a": 6.77, "c": 6.211}, "sites": [["Y", "2a", 0, 0, 0], ["Ge", "2b", 0, 0, 0.5], ["Ge", "2c", 0, 0.5, 0.25], ["Ta", "2d", 0, 0.5, 0.75], ["O", "8i", 0.1994, 0, 0.3196], ["O", "8i", 0.3245, 0, 0.9551]], "relaxed_in": "r²SCAN", "starting_structure": "a calculated one from the Alexandria database"}, "ground_state": {"method": "r²SCAN", "program": "dft", "energy_above_hull_meV_per_atom": 100, "magnetic_order": "none"}, "notes_on_the_results": {"notes": ["By Löwdin's projections, O1's p orbital along the axis of Vzz holds 1.51 electrons, and the two across it 1.76 each on average; O2's p orbital along the axis of Vzz holds 1.54 electrons, and the two across it 1.74 each on average. These counts move charge from anions to cations, so they compare only between sites with like neighbours, and to about 0.03 electron. In our tests such counts followed large changes of a gradient, but not always those of about 10%."]}, "run_times": {"this_property": ["r²SCAN single point with electric field gradients (12 atoms, 256 k-points): 8 s on 4 vCPUs (AMD EPYC).", "r²SCAN single point (12 atoms, 256 k-points): 18 s on 4 vCPUs (AMD EPYC).", "Together these used 1.7 vCPU-minutes."]}}